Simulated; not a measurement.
{"formula": "BaMg10Zn2", "space_group": "Fmmm", "property": "Bader charges", "method": {"name": "r²SCAN, with Bader's analysis of the density", "program": "our DFT code", "known_error": "In our tests on over 100 crystals, our DFT code's and VASP's mean charges of an element differed by 0.01 e in the median, and by about 0.3 e at most, in perchlorates, where our DFT code's match a calculation with all the electrons."}, "notes": ["A Bader charge is not an oxidation state: in a salt it's usually smaller, and in an alloy it also counts how the atoms share the space.", "Our own script averages the atoms' charges, and gives any maximum of the density on a bond between two like atoms of a non-metal or metalloid to those atoms.", "Electrons between the atoms, as in an electride, count as an atom's unless the density has a maximum there."], "caution": "Some of these results are doubtful; see the notes after them.", "values": {"mean_charges_e": {"Ba": 0.98, "Mg": null, "Zn": -2.38}, "mean_basin_volumes_Å3": {"Ba": 30.2, "Mg": 16.5, "Zn": 40.6}, "electrons_outside_the_atoms_per_formula_unit": null}, "structure": {"cell": {"a": 5.759, "b": 14.459, "c": 14.631}, "sites": [["Ba", "4a", 0, 0, 0], ["Mg", "8e", 0.25, 0.25, 0], ["Mg", "16m", 0, 0.1061, 0.3826], ["Mg", "16m", 0, 0.1716, 0.1818], ["Zn", "8d", 0.25, 0, 0.25]], "relaxed_in": "r²SCAN", "starting_structure": "a calculated one from the Alexandria database"}, "ground_state": {"method": "r²SCAN", "program": "our DFT code", "energy_above_hull_meV_per_atom": 33, "magnetic_order": "none"}, "notes_on_the_results": {"notes": ["The density has maxima away from the nuclei, whose 2.74 electrons per formula unit belong to no atom.", "Some are so faint that a small change of the density could remove them. Mg has +0.65 e with them and about +0.38 without, so its charge is not settled.", "The basins leave out 9% of the cell, where the density is under 0.001 electrons per bohr³ or belongs to no atom."]}, "run_times": {"this_property": ["Our DFT code, r²SCAN single point with Bader charges (13 atoms, 320 k-points): 22 s on 16 vCPUs (AMD EPYC)."]}}